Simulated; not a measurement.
{"formula": "MgPt5Au2", "space_group": "I4/mmm", "property": "relaxed structure and formation energy", "method": {"name": "r²SCAN", "program": "our DFT code", "known_error": "On alloys and other crystals with few anions or none in our tests, it missed measured formation enthalpies by 0.05 eV per atom and volumes by 1.5% on average. Its competing phases and elements may have used any of our builds. Put on one zero, their energies agreed within 0.13 meV per atom in nine of ten, but about one magnetic run in fifty ended in another state."}, "notes": ["A learned potential took the relaxation's first steps, and DFT finished it. No distortion of lower symmetry was looked for, except any that an order of spins or orbitals brings, so the crystal may be unstable against one.", "The values with spin–orbit coupling rest on a further run, with no atom moved. All the others leave it out. In our tests on six compounds, our DFT code and VASP differed by 0.01 eV per atom on average in the coupling's effect on the formation energy.", "The hull is built from a list of measured and predicted phases of these elements, in the same method. Most of those were relaxed by a learned potential and then loosely by DFT, which in a few left the potential's cell as it was.", "In our tests the cohesive energies of 22 transition metals missed by 0.4 eV per atom on average, and a compound carries its elements' errors in proportion.", "The states at the Fermi level are averaged over about 0.1 eV.", "A label such as Pt1 counts that element's sites, in the structure's order.", "The formation energy is relative to hcp Mg, fcc Pt and fcc Au.", "Our list of phases has no other structure of this formula, so none was compared."], "values": {"formation_energy_eV_per_atom": -0.287, "energy_above_hull_meV_per_atom": 43, "cohesive_energy_eV_per_atom": 4.91, "band_gap_eV": 0.0, "states_at_fermi_level_per_eV_per_atom": 0.89, "unenhanced_sommerfeld_coefficient_mJ_per_K2_per_mol_of_atoms": 2.09, "density_g_per_cm3": 18.34, "volume_Å3_per_atom": 15.77, "magnetic_order": "none", "formation_energy_with_spin_orbit_eV_per_atom": -0.27, "band_gap_with_spin_orbit_eV": 0.0, "states_at_fermi_level_with_spin_orbit_per_eV_per_atom": 0.83, "dimensions_of_bonding": 3, "is_polar": false, "nearest_neighbours_Å": {"Mg–Pt": 2.75, "Pt–Pt": 2.75, "Au–Au": 2.81}, "neighbours": {"Mg": "12 Pt (8 at 2.75 and 4 at 2.81 Å) [cuboctahedron]", "Pt1": "8 Pt at 2.75 Å and 4 Mg at 2.81 Å [cuboctahedron]", "Pt2": "2 Mg at 2.75 Å, 6 Pt (2 at 2.75 and 4 at 2.81 Å) and 4 Au (2 at 2.85 and 2 at 2.92 Å) [cuboctahedron]", "Au": "4 Au at 2.81 Å and 8 Pt (4 at 2.85 and 4 at 2.92 Å) [cuboctahedron]"}, "shortest_distances_of_other_pairs_Å": {"Mg–Mg": 3.98}, "lowest_mixture_of_other_formulas": [{"formula": "MgPt7", "space_group": "Fm-3m", "share_of_atoms": 0.5, "formation_energy_eV_per_atom": -0.348, "structure_is_from": "the Materials Project"}, {"formula": "MgPt3", "space_group": "Pm-3m", "share_of_atoms": 0.25, "formation_energy_eV_per_atom": -0.625, "structure_is_from": "the Materials Project"}, {"formula": "Au", "share_of_atoms": 0.25}], "energy_above_that_mixture_meV_per_atom": 43}, "structure": {"cell": {"a": 3.977, "c": 15.951}, "sites": [["Mg", "2a", 0, 0, 0], ["Pt", "2b", 0, 0, 0.5], ["Pt", "8g", 0, 0.5, 0.1189], ["Au", "4e", 0, 0, 0.2528]], "relaxed_in": "r²SCAN", "before_relaxation": {"source": "a calculated one from the Alexandria database", "space_group": "I4/mmm", "cell": {"a": 4.021, "c": 16.007}, "sites": [["Mg", "2a", 0, 0, 0], ["Pt", "2b", 0, 0, 0.5], ["Pt", "8g", 0, 0.5, 0.1189], ["Au", "4e", 0, 0, 0.2521]]}}, "notes_on_the_results": {"notes": ["No lower state came from starting with parallel or opposed spins. The first, coarse run had moments, which died in the relaxation."]}, "run_times": {"relaxation_and_ground_state": ["The learned potential PET-MAD, first guess at the structure, which DFT may not use (8 atoms): 14 s on 4 vCPUs (AMD EPYC).", "Our DFT code, r²SCAN single point, 13 runs (8 atoms): from 6 s (243 k-points, light settings) to 18 s (243 k-points, spin-polarised, light settings) on 4 vCPUs (AMD EPYC), summing to 2.7 min.", "Our DFT code, r²SCAN single point, 4 runs (16 atoms, spin-polarised, light settings): from 12 s (196 k-points) to 25 s (288 k-points) on 16 vCPUs (AMD EPYC), summing to 63 s.", "Our DFT code, r²SCAN relaxation, 2 runs (8 atoms, 400 k-points, spin-polarised, 6 steps): 13 to 14 s each on 16 vCPUs (AMD EPYC).", "Our DFT code, r²SCAN single point with band energies (8 atoms, 400 k-points, bands at 172 k-points): 28 s on 4 vCPUs (AMD EPYC).", "Our DFT code, r²SCAN single point with density of states (8 atoms, 144 k-points, 1,152-point k-mesh for the density of states): 16 s on 4 vCPUs (AMD EPYC).", "Our DFT code, r²SCAN+SOC single point with density of states (8 atoms, 144 k-points, 1,152-point k-mesh for the density of states): 18 s on 16 vCPUs (AMD EPYC).", "Together these used 44 vCPU-minutes."]}}